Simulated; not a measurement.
{"formula": "Li2Sc2USe6", "space_group": "C2/m", "property": "electric field gradients and quadrupole couplings", "method": {"name": "r²SCAN", "program": "dft", "known_error": "In our tests on 74 crystals, none a known magnet or with a U, 83 quadrupole couplings lay typically 10% from the measured ones, but small ones can be far off, and in four salts with nearly degenerate d orbitals Fe's Mössbauer splittings were mostly 1.6 to 3 times too large."}, "notes": ["The gradients are for atoms at rest. Vzz is the tensor's principal value of largest size. A coupling is the size of eQVzz/h, for the isotope's tabulated quadrupole moment Q (Stone, IAEA, INDC(NDS)-0833, 2021). A site's number counts its element's sites in the structure's order.", "Spin–orbit coupling is left out, which can move the gradients at and beside U. In our tests it moved some heavy elements' by next to nothing, and Bi's in Bi₂Se₃ by over half.", "The remaining notes are on the crystal's structure and ground state.", "A partly filled 5f shell has several states in r²SCAN, and a calculation can end in one that is up to 0.1 eV per atom above the lowest, with another gap and another ranking of the magnetic orders.", "The ground state's moments on uranium are the spins alone, without the orbital moments that spin–orbit coupling brings. The real moments on uranium, and their order, may be quite different, or they may vanish.", "r²SCAN puts the filled 5f levels of uranium too high and the empty ones too low, so the real gap may be much wider than r²SCAN's.", "r²SCAN can choose the wrong magnetic order, or give one to a crystal that really has none."], "caution": "Some of these results are doubtful; see the notes after them.", "values": {"sites": {"Li": {"Vzz_1e21_V_per_m2": 0.012, "asymmetry": 0.2, "isotope": "7Li", "quadrupole_coupling_size_MHz": 0.012, "highest_NQR_line_MHz": 0.006}, "Sc": {"Vzz_1e21_V_per_m2": 0.65, "asymmetry": 0.06, "Vzz_axis": "towards a neighbouring Se", "isotope": "45Sc", "quadrupole_coupling_size_MHz": 3.48, "highest_NQR_line_MHz": 0.746}, "U": {"Vzz_1e21_V_per_m2": null}, "Se1": {"Vzz_1e21_V_per_m2": -5.46, "asymmetry": 0.25}, "Se2": {"Vzz_1e21_V_per_m2": 3.58, "asymmetry": 0.53}}}, "structure": {"cell": {"a": 6.822, "b": 11.926, "c": 6.826, "beta": 109.56}, "sites": [["Li", "4g", 0, 0.1678, 0], ["Sc", "4h", 0, 0.3332, 0.5], ["U", "2c", 0, 0, 0.5], ["Se", "4i", 0.2622, 0, 0.2586], ["Se", "8j", 0.2494, 0.1743, 0.7407]], "relaxed_in": "r²SCAN", "starting_structure": "a calculated one from the Alexandria database"}, "ground_state": {"method": "r²SCAN", "program": "dft", "energy_above_hull_meV_per_atom": 21, "magnetic_order": "antiferromagnetic"}, "notes_on_the_results": {"notes": ["In 10²¹ V/m², Vzz comes out as −6.79 (asymmetry 0.89) at U. That isn't given as a value, since the f shell may be partly filled, and this calculation can't be relied on for which of its orbitals are filled.", "The gradients are those of the magnetic state, whose order, uneven filling of the orbitals or slight distortion can give a site a gradient or an asymmetry that the structure's symmetry forbids. Where it makes a site's atoms differ, the largest is given. Vzz runs from +3.43 to +3.58 at Se2. An NQR line leaves out the hyperfine field of that order, which would split it.", "Where the asymmetry is near 1, Vzz's sign and axis say little.", "The remaining notes are on the crystal's structure and ground state.", "In its magnetic order, a distortion strains the crystal by up to 0.3%, which is averaged out in the structure that is given."]}, "run_times": {"this_property": ["r²SCAN single point with electric field gradients (22 atoms, 90 k-points, spin-polarised): 14 min on 16 vCPUs (Intel Xeon)."]}}